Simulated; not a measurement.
{"material": "amorphous As₂₀Sb₁₁Te₆₉", "family": "selector and phase-change alloys", "design": {"base": "Te", "second": "Sb", "second_percent": 11, "third": "As", "third_percent": 20, "fourth": null, "fourth_percent": 0}, "nominal_atomic_percent": {"As": 20.0, "Sb": 11.0, "Te": 69.0}, "method": "One cell of this glass, which learned potentials quenched from the melt and DFT then relaxed. One cell's values scatter about the glass's. The melts were cooled under a load, which was chosen to bring six trial glasses near their measured densities. So fast a quench leaves more disorder than a real glass has, and the composition may really crystallise or unmix. The cells were relaxed in r²SCAN+rVV10 at one k-point, without spin, first by VASP and then more tightly by our DFT code, which moved this cell's atoms by up to 1.28 Å. The density, the neighbours, the spectrum and HSE06's levels are our DFT code's, of the cells as it left them. The moduli, the formation energy and any dielectric constant are VASP's, of the cells as VASP had left them. A cell counts as relaxed if no force is over 0.15 eV/Å. A learned potential proposes how the ions follow a strain or a field, and directions in which it slides are pinned. That can leave one cell's modulus a fifth too high. The moduli are Voigt's averages, an upper bound. Neighbours are counted within 0.4 Å of the sum of their covalent radii but not across four-membered rings, and their means are over the atoms. The mean bond length averages each kind of bond's median. The formation energy is from the elements' crystals and molecules, whose runs had their own cutoff and k-meshes, with no correction. The electrons' responses are plain r²SCAN's. The spectrum is our DFT code's, of independent electrons on a 2×2×2 mesh, with the empty bands raised by HSE06's shift. Tauc's line is fitted where α is 100,000 to 400,000 per cm. The index is at 1550 nm, from that spectrum alone. The index leaves out the defects' absorption, below the Tauc gap or under 0.25 eV in r²SCAN. From that cut up to the foot of the range of Tauc's fit, or to 0.2 eV above the cut if that is higher, ε₂ is capped by a curve of Tauc's form, (1 − cut/E)², which is scaled to meet the spectrum there, so that ε₂ falls to zero with no step. That shape is a choice. The cut, and the share of ε₂ that the cap keeps, are the whole glass's. A nearly gapless cell's index can be a fifth from the others'. In plain r²SCAN this cell's gap is 0.62 eV at Γ, but 0.41 eV on the spectrum's mesh, so a gap at Γ overstates its band gap.", "check_against_measurements": {"summary": "Against measurements on chalcogenide films and glasses, this method's mean error, and its root-mean-square error in a change, were: density 3% low and 4% (32 cases, and 1 with no value); Young's modulus 14% low and 20% (32 cases); index 7% high and 11% (18 cases); dielectric constant κ 4% high and 24% (8 cases, and 2 with no value); Tauc gap 22% low and 29% (27 cases). Over amorphous materials of all sorts, they were 1% high and 2% for 50 bond lengths, and 1% high and 13% for 53 coordination numbers. Between like materials the Tauc gap did no better than predicting no change. There were too few cases to judge dielectric constant κ. No formation energy or thermal conductivity was compared. The check didn't have the cap on the spectrum, or our DFT code's relaxation, spectra and levels, so the errors with those are untested.", "properties": {"density": {"bar": "met", "least_change_taken_as_resolved": "10%"}, "Young's modulus": {"bar": "missed, with an error in a change of 20%, against a bar of 13% and 44% for predicting no change", "least_change_taken_as_resolved": "22%"}, "refractive index": {"bar": "missed, with an error in a change of 11%, against a bar of 3.5% and 22% for predicting no change", "least_change_taken_as_resolved": "13%"}, "mean bond length": {"bar": "missed, with an error in a change of 2.7% among films, against a bar of 2% and 22% for predicting no change", "least_change_taken_as_resolved": "4%"}, "mean coordination number": {"bar": "missed, with an error in a change of 13% (15% among films), against a bar of 10% and 69% for predicting no change", "least_change_taken_as_resolved": "17%"}}, "failed": {"Tauc gap, between like materials": "an error in a change of 29%, against a bar of 9% and 24% for predicting no change"}}, "atoms_in_the_cell": {"As": 19, "Sb": 11, "Te": 67}, "density_g_per_cm3": 5.547, "youngs_modulus_gpa": null, "mean_coordination": 2.474, "mean_bond_length_angstrom": 2.762, "formation_energy_ev_per_atom": 0.09, "refractive_index": 4.52, "tauc_gap_ev": 0.799, "bulk_modulus_gpa": null, "shear_modulus_gpa": null, "hse06_gap_between_levels_at_gamma_ev": 0.91, "failures": ["It gave no response to a field. As VASP had left it, its gap in r²SCAN is under 0.25 eV, which is too narrow for a finite field."], "structure_from_the_learned_potential": {"cubic_cell_side_angstrom": 14.778, "positions_angstrom": {"As": [[9.933, 14.122, 4.383], [6.244, 4.942, 7.634], [0.396, 1.078, 12.924], [11.04, 14.191, 0.224], [8.86, 5.511, 13.837], [3.014, 9.864, 0.638], [8.979, 9.079, 6.34], [9.256, 7.373, 4.53], [0.852, 4.32, 4.402], [7.859, 13.824, 3.076], [9.925, 7.172, 0.609], [8.737, 14.677, 14.236], [9.655, 7.693, 8.261], [4.956, 10.721, 1.947], [6.245, 7.199, 8.662], [10.923, 0.028, 8.591], [3.278, 11.323, 7.045], [14.351, 11.818, 8.408], [10.856, 11.831, 4.111]], "Sb": [[2.907, 3.236, 10.795], [6.161, 12.222, 9.202], [12.944, 6.299, 3.661], [11.862, 7.731, 11.732], [2.448, 3.81, 0.143], [7.163, 9.243, 13.909], [0.811, 0.697, 8.577], [0.151, 10.122, 4.923], [8.993, 3.225, 5.161], [14.2, 5.071, 12.593], [3.384, 9.774, 11.421]], "Te": [[9.033, 11.87, 8.64], [14.191, 3.139, 14.667], [10.319, 9.344, 13.998], [2.969, 11.79, 13.6], [0.157, 14.125, 0.255], [3.592, 0.798, 9.086], [4.3, 14.72, 1.289], [5.36, 4.789, 0.162], [12.247, 8.129, 7.826], [9.037, 10.923, 2.437], [1.227, 12.936, 6.601], [12.925, 12.642, 2.692], [3.671, 7.4, 9.079], [7.532, 7.701, 1.575], [5.877, 3.92, 10.917], [3.366, 12.55, 2.971], [11.357, 8.618, 3.447], [0.674, 9.466, 8.598], [3.838, 2.003, 6.477], [14.706, 2.787, 10.385], [0.047, 7.347, 5.469], [8.719, 3.988, 8.284], [2.978, 9.928, 4.618], [2.284, 5.543, 12.619], [5.039, 13.183, 6.319], [10.789, 5.079, 12.13], [7.129, 11.741, 4.503], [1.979, 1.06, 2.464], [9.357, 9.522, 10.118], [10.615, 1.659, 13.699], [10.876, 5.528, 5.597], [3.809, 6.958, 2.323], [3.108, 1.435, 13.061], [12.573, 2.567, 6.082], [12.565, 14.307, 6.545], [8.779, 4.112, 2.39], [8.564, 0.03, 7.342], [3.257, 4.522, 7.697], [14.015, 2.452, 3.508], [3.176, 12.251, 9.924], [13.612, 7.49, 14.009], [0.069, 11.708, 13.5], [6.193, 12.074, 0.122], [12.718, 14.762, 11.484], [8.875, 13.195, 12.051], [11.028, 0.822, 2.546], [14.284, 10.251, 2.186], [7.421, 1.636, 9.461], [11.785, 12.351, 12.441], [12.207, 11.413, 6.932], [6.439, 2.596, 2.072], [6.238, 14.192, 11.278], [0.067, 9.114, 11.343], [13.1, 6.095, 9.489], [0.582, 13.708, 10.841], [7.463, 6.919, 12.164], [6.799, 5.071, 5.09], [11.427, 2.61, 8.856], [3.629, 6.204, 5.031], [1.267, 6.26, 1.534], [0.444, 3.895, 7.021], [3.256, 3.39, 3.782], [6.358, 8.875, 6.618], [6.773, 1.037, 4.472], [6.452, 2.765, 13.335], [4.396, 8.191, 13.935], [6.201, 10.002, 11.023]]}}, "structure_relaxed_by_dft": {"cubic_cell_side_angstrom": 15.017, "positions_angstrom": {"As": [[10.191, 14.476, 4.588], [6.613, 4.629, 7.491], [14.646, 1.187, 12.932], [10.871, 14.606, 0.275], [9.139, 5.609, 14.109], [2.773, 10.011, 0.997], [9.443, 9.194, 6.501], [9.803, 7.51, 4.712], [1.61, 4.889, 4.002], [8.206, 14.172, 3.146], [9.871, 7.3, 0.83], [8.463, 0.118, 14.656], [10.078, 7.859, 8.514], [4.826, 10.829, 2.23], [6.952, 6.838, 8.684], [11.183, 14.845, 8.367], [3.465, 11.727, 6.966], [0.015, 11.567, 8.757], [11.162, 12.168, 4.445]], "Sb": [[3.072, 3.532, 10.759], [6.136, 12.056, 9.41], [13.253, 6.512, 3.568], [11.963, 8.633, 12.638], [2.013, 3.527, 14.81], [6.845, 9.324, 14.553], [0.274, 1.04, 8.736], [0.189, 10.185, 5.053], [9.814, 3.481, 5.2], [14.281, 5.679, 12.784], [3.097, 10.654, 11.988]], "Te": [[8.767, 12.449, 8.538], [13.781, 3.481, 14.519], [10.159, 9.608, 14.523], [2.295, 11.978, 14.303], [14.249, 14.558, 0.006], [3.222, 1.047, 9.004], [4.44, 0.026, 1.512], [4.905, 3.491, 0.227], [12.622, 8.317, 8.801], [9.403, 11.334, 2.658], [1.141, 13.018, 6.828], [13.209, 12.98, 2.95], [4.522, 7.358, 9.574], [7.576, 7.948, 1.964], [6.851, 4.137, 11.343], [3.414, 12.978, 2.998], [11.792, 8.894, 3.46], [1.39, 9.315, 8.605], [3.17, 2.063, 6.367], [0.177, 3.325, 10.536], [0.161, 7.346, 5.405], [8.962, 3.662, 8.319], [3.044, 9.815, 5.217], [2.175, 5.663, 12.822], [4.704, 13.623, 5.521], [10.84, 6.058, 12.174], [7.322, 12.061, 4.434], [1.706, 1.306, 2.206], [9.553, 9.812, 10.263], [10.366, 1.716, 13.905], [11.511, 5.803, 5.835], [4.168, 6.995, 2.25], [2.263, 1.274, 13.012], [13.657, 2.457, 5.499], [13.008, 13.906, 6.754], [10.162, 4.296, 2.426], [7.348, 14.697, 7.441], [3.339, 5.165, 8.397], [14.532, 3.124, 2.903], [2.618, 12.977, 10.491], [13.88, 7.804, 14.633], [14.043, 12.147, 13.66], [6.215, 11.958, 0.311], [11.892, 14.853, 10.923], [8.382, 13.217, 12.777], [11.476, 0.744, 2.702], [14.757, 10.653, 2.314], [7.744, 1.402, 9.621], [11.473, 12.472, 12.54], [12.651, 11.117, 7.566], [7.871, 2.793, 1.857], [6.049, 14.087, 11.418], [0.787, 9.123, 11.302], [14.074, 5.407, 9.013], [14.916, 14.099, 10.864], [6.871, 6.349, 12.984], [7.592, 5.219, 5.119], [12.217, 2.212, 8.72], [4.069, 5.948, 4.877], [1.477, 6.24, 1.671], [0.779, 3.738, 6.853], [3.551, 3.21, 3.453], [6.858, 8.73, 6.83], [7.313, 1.523, 4.243], [5.817, 2.103, 13.079], [4.088, 8.393, 14.424], [6.851, 9.789, 11.016]]}}, "structure_as_vasp_had_left_it": {"cubic_cell_side_angstrom": 14.965, "positions_angstrom": {"As": [[10.006, 14.277, 4.446], [6.416, 5.023, 7.89], [0.32, 1.059, 13.054], [11.247, 14.69, 0.225], [9.15, 5.572, 13.488], [2.825, 10.095, 0.692], [9.224, 9.197, 6.454], [9.357, 7.431, 4.683], [1.099, 4.699, 4.26], [7.933, 14.01, 3.106], [9.874, 7.1, 0.457], [8.859, 14.825, 14.485], [9.799, 7.805, 8.458], [4.877, 10.81, 2.021], [6.513, 7.394, 8.793], [11.056, 14.857, 8.734], [3.283, 11.545, 6.842], [14.503, 11.782, 8.592], [10.919, 11.964, 4.199]], "Sb": [[2.918, 3.297, 10.962], [6.296, 12.448, 9.297], [12.927, 6.331, 3.478], [12.129, 8.602, 12.462], [2.31, 3.691, 0.099], [6.828, 9.133, 14.218], [0.774, 0.656, 8.749], [0.043, 10.207, 4.875], [9.166, 3.391, 5.437], [14.291, 5.336, 12.697], [3.588, 9.887, 11.5]], "Te": [[9.138, 12.217, 8.694], [14.151, 3.223, 14.579], [10.174, 9.459, 14.292], [2.911, 11.889, 13.726], [0.18, 14.29, 0.228], [3.571, 0.749, 9.199], [4.506, 14.925, 1.35], [5.149, 4.705, 0.229], [12.462, 8.192, 8.586], [9.13, 11.067, 2.485], [1.054, 13.007, 6.741], [12.943, 12.848, 2.75], [3.99, 7.512, 9.516], [7.535, 7.57, 1.535], [6.183, 4.014, 11.203], [3.486, 12.944, 2.897], [11.316, 8.617, 3.206], [0.741, 9.421, 8.595], [3.701, 2.195, 6.675], [0.045, 2.89, 10.579], [14.716, 7.426, 5.329], [8.876, 4.144, 8.465], [2.92, 9.949, 4.733], [2.223, 5.581, 12.804], [4.711, 13.497, 5.784], [10.988, 6.098, 11.693], [7.166, 11.847, 4.389], [1.99, 1.305, 2.496], [9.522, 9.743, 10.227], [10.436, 1.854, 13.907], [11.087, 5.64, 5.662], [3.787, 7.153, 2.558], [3.012, 1.404, 13.244], [12.917, 2.473, 6.057], [12.663, 14.148, 6.718], [9.015, 4.132, 2.505], [8.531, 14.946, 7.536], [3.203, 4.684, 7.997], [14.51, 2.703, 3.361], [3.24, 12.302, 10.08], [13.825, 7.517, 14.514], [14.927, 11.96, 13.65], [6.266, 11.849, 0.058], [12.836, 14.731, 11.316], [9.095, 13.366, 12.258], [11.222, 0.828, 2.684], [14.383, 10.475, 2.16], [7.725, 1.724, 9.757], [12.005, 12.43, 12.601], [12.391, 11.285, 7.132], [6.664, 2.718, 2.187], [6.487, 14.384, 11.394], [0.73, 9.041, 11.297], [13.893, 5.549, 8.871], [0.634, 13.819, 11.005], [7.082, 6.587, 12.241], [7.05, 5.226, 5.298], [11.77, 2.421, 8.735], [3.689, 6.324, 5.254], [1.279, 6.123, 1.789], [0.439, 3.774, 7.115], [3.503, 3.63, 3.97], [6.585, 9.05, 6.708], [6.844, 1.019, 4.522], [6.539, 2.795, 13.798], [4.082, 8.21, 14.344], [6.627, 10.157, 10.99]]}}, "notes_on_the_results": {"why_null": "Values of youngs_modulus_gpa, bulk_modulus_gpa and shear_modulus_gpa that aren't known to be sound are left out."}, "run_times": ["melt and quench on a learned NEP in LAMMPS, and an anneal on PET-MAD-S 1.6, 6 runs (97 to 103 atoms): 638 to 1,300 s each on 4 vCPUs (AMD EPYC, Intel Xeon).", "r²SCAN+rVV10 relaxation in our DFT code, 6 runs (97 to 103 atoms): 126 to 495 s each on 8 vCPUs (AMD EPYC, Intel Xeon).", "r²SCAN optical spectrum and HSE06 levels in our DFT code, 6 runs (97 to 103 atoms): 118 to 311 s each on 16 vCPUs (AMD EPYC, Intel Xeon)."]}